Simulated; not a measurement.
{"formula": "AgMnO3", "space_group": "Cmmm", "property": "band gap", "method": {"name": "HSE06, without phonons or spin–orbit coupling", "program": "dft", "known_error": "In our tests HSE06 left no gap in two magnets that are measured to have one of about 1 eV or more."}, "notes": ["The calculation keeps the crystal's symmetry, so it could miss a gap that needs orbitals or charges to order, or atoms to pair.", "The remaining notes are on the crystal's structure and ground state.", "r²SCAN+U can choose the wrong magnetic order, or give one to a crystal that really has none."], "caution": "The crystal's structure or ground state is in some doubt; see the notes after the results.", "values": {"band_gap_eV": 0.0, "sizes_of_the_largest_moments_within_atomic_spheres_μB": {"Mn": 2.68, "Ag": 0.43, "O": 0.35}}, "structure": {"cell": {"a": 7.229, "b": 10.354, "c": 2.902}, "sites": [["Ag", "2a", 0, 0, 0], ["Ag", "2b", 0.5, 0, 0], ["Mn", "4f", 0.25, 0.25, 0.5], ["O", "4j", 0, 0.1798, 0.5], ["O", "8p", 0.2047, 0.3637, 0]], "relaxed_in": "r²SCAN+U (U = 1.7 eV on Mn)", "starting_structure": "a calculated one from the Alexandria database"}, "ground_state": {"method": "r²SCAN+U", "program": "dft", "energy_above_hull_meV_per_atom": 44, "band_gap_eV": 0.0, "magnetic_order": "ferrimagnetic"}, "notes_on_the_results": {"notes": ["Neither spin has a gap at the Fermi level in HSE06.", "The remaining notes are on the crystal's structure and ground state.", "The crystal comes out as a metal with its U, which suits insulators: a U favours moments, and an order of charges or orbitals that would open a gap can be missed."]}, "run_times": {"this_property": ["HSE06 single point with band energies, 2 runs (10 atoms, 150 k-points, bands at 7 k-points, spin-polarised): 36 to 61 s each on 16 vCPUs.", "PBEsol+U single point, 6 runs (10 atoms, 45 k-points, spin-polarised): 4 to 6 s each on 4 vCPUs (AMD EPYC), summing to 31 s.", "PBEsol+U search for the lowest filling of the orbitals (10 atoms, 45 k-points, spin-polarised, light settings): 4 s on 4 vCPUs (AMD EPYC).", "Together these used 28 vCPU-minutes."]}}